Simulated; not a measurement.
{"formula": "Sc7Pd2Se2", "space_group": "Imm2", "property": "optical response and colour of a metal", "method": {"name": "r²SCAN", "program": "dft", "known_error": "In our tests on 21 metals, its reflectance near 633 nm missed the measured one by 4 percentage points in the median, but by 19 to 28 in copper, TiN and AuAl₂, and in an earlier test by 38 in VN."}, "notes": ["The spectrum is that of independent particles, without local fields or spin–orbit coupling. The free electrons' damping isn't calculated, but taken as 0.1 eV. The transitions between bands are smeared by 0.1 eV, and their lifetimes, which would smooth peaks and dips, are left out.", "A reflectance is a flat surface's at normal incidence, and the colour is that of its mirror reflection in daylight. They and ε are means over polarisations. The film is free-standing and has that mean ε, and the sunlight is AM1.5G. The sphere is far smaller than the wavelength, and a value for a range is a mean over photon energy.", "The lowest plasmon is taken as the first energy at which ε₁ rises through zero with an ε₂ under 2, or under 5 if that zero is sharp. The strongest peak of energy loss can lie far higher. Over 8 eV ε₁ often grazes zero, so the plasmon can be many eV wide, and another zero could have counted. Its energy hasn't been tested against measurement."], "structure": {"cell": {"a": 3.669, "b": 14.144, "c": 8.776}, "sites": [["Sc", "2a", 0, 0, 0], ["Sc", "4d", 0, 0.1206, 0.4053], ["Sc", "4d", 0, 0.3198, 0.6203], ["Sc", "4d", 0, 0.3645, 0.2527], ["Pd", "4d", 0, 0.238, 0.9253], ["Se", "2a", 0, 0, 0.6548], ["Se", "2b", 0, 0.5, 0.754]], "relaxed_in": "r²SCAN", "starting_structure": "a calculated one, made by putting other elements into a structure from the Materials Project or the Crystallography Open Database and relaxing it with the learned potential PET-OMat"}, "values": {"unscreened_plasma_energy_of_free_electrons_eV": 2.05, "least_unscreened_plasma_energy_over_polarisations_eV": 0.88, "polarisation_of_plasmon_and_onset": "along a", "lowest_plasmon_eV": 10.24, "interband_onset_eV": null, "reflectance_percent": {"450 nm": 34, "550 nm": 41, "633 nm": 49, "650 nm": 51}, "permittivity_at_633_nm": {"ε1": -1.6, "ε2": 12}, "interband_ε2": {"0.5 eV": 43, "0.75 eV": 35, "1 eV": 29, "1.25 eV": 25, "1.5 eV": 19, "2 eV": 11, "3 eV": 7.8, "5 eV": 6.9}, "plasmonic_quality_−ε1/ε2_at_633_nm": 0.14, "colour_CIELAB": {"L*": 71, "a*": 4, "b*": 10, "C*": 11}, "sunlight_absorbed_by_an_opaque_piece_percent": 50, "daylight_through_a_10_nm_film_percent": 41, "width_of_hyperbolic_range_eV": 0.0, "absorption_of_a_small_sphere_in_water_um2_per_um3": {"400 to 700 nm": 22, "700 to 1350 nm": 6.5}, "mean_interband_ε2_from_800_to_2500_nm": 29}, "ground_state": {"method": "r²SCAN", "program": "dft", "energy_above_hull_meV_per_atom": 10, "magnetic_order": "none"}, "notes_on_the_results": {"notes": ["The free electrons' plasma energy is 2.05 eV (3.2 along a, 0.9 along b and 1.2 along c). The plasmon is given for light polarised along a, where the crystal conducts best. That polarisation's ε₁ first rises through zero at 0.81 eV, but with an ε₂ of 27 that is too damped to count as a plasmon. The lowest zero that is sharp, or has little loss, is the plasmon at 10.24 eV.", "Up to 8 eV, the mean ε₂ of the transitions between bands has a local peak of 10 at 4.2 eV. For light polarised along a, the ε₂ of the transitions between bands is already over 1 at 0.3 eV, the lowest energy that is looked at, so no onset is given. A clear window, in which it stays under 1 just above the plasmon, is looked for only where the plasmon lies under 5 eV.", "At 633 nm, by axis, ε is −3.8 + 8.3i along a, 0.28 + 14i along b and −1.2 + 13i along c. Depending on the polarisation, it reflects 51% along a, 47% along b and 49% along c, a contrast of 4 points.", "The absorption of a small sphere of it in water has no strong, clear peak between 0.5 and 5 eV, but rises to 67 μm² per μm³ by 5 eV. The sphere's plasmon needs ε₁ near −3.5 and a small ε₂.", "From 0.3 eV, the lowest energy that is looked at, to 1.87 eV, ε₁ is negative for one polarisation and positive for another, and that is the widest of several such stretches. But to count as hyperbolic it has to be larger in size than ε₂ in both, and no such range is 0.05 eV wide. Within that stretch it comes nearest at 0.40 eV, where ε is −56 + 62i along a, 23 + 41i along b and 12 + 73i along c."]}, "run_times": {"this_property": ["r²SCAN single point with independent-particle optics (11 atoms, 288 k-points, 72-point k-mesh for the optics, 187 bands, k·p interpolation between the k-points): 2.4 min on 4 vCPUs (AMD EPYC)."]}}